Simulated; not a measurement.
{"series": "elimination from an adsorbed fragment, as the site's atoms change (reaction: SiH₂CH₃* + H* → SiH₂* + CH₄(g); crystal: Si; face: (001)-2×1; cover of the other sites: H; site: neighbouring atoms of two dimers in one row)", "what_changes": "the site's atoms", "about": "These values are gathered from the members' own records, and the series may have further members that aren't given here. A pair of members is compared in the methods that have both. The methods disagree on it if two put it in opposite orders, each by more than any stated margin, and it's otherwise too close to tell if one is within that margin. Signs are counted likewise. A percentage is null where the mean size is within the margin. Agreement between methods doesn't show that they're right.", "quantities": [{"quantity": "the barrier from the lowest earlier minimum on the surface to the saddle, in eV", "methods_and_checks": ["Plane-wave PAW DFT on slabs in the DFT code, with no zero-point terms. A learned potential proposed the structures, r²SCAN+rVV10 converged them, and any other method is a single point on those. This sort of step hasn't been checked against measurements. Where 17 of our saddles' energies from the gas were set against experiments, mostly for small molecules on silicon and metals, r²SCAN+rVV10 was off by 0.38 eV on average (70% of their mean size), and too low in 16. On the same structures the error was 0.30 eV (55%) in rev-vdW-DF2, 0.28 eV (51%) in RPBE. RPBE has no dispersion term, so can put a state that dispersion binds, as it does a large adsorbed molecule, far too high. The methods' agreement is therefore also counted without it. A value “on a cluster” is a hybrid's on the slab, corrected to the named method on a cluster that is cut from it, and so isn't independent of that hybrid's."], "members": [{"member": "at neighbouring atoms of two dimers in one row (Ge–SiH₂CH₃ and Ge–H)", "note": "Its own record lists a doubt.", "r²SCAN+rVV10": 2.53, "CCSD(T) on a cluster": 2.79, "HSE06-D3(BJ)": 2.51, "rev-vdW-DF2": 2.35, "RPBE": 2.57, "ωB97M-V": 2.76}, {"member": "at neighbouring atoms of two dimers in one row (Si–SiH₂CH₃ and Si–H)", "note": "Its own record lists a doubt.", "r²SCAN+rVV10": 2.89, "CCSD(T) on a cluster": 3.13, "HSE06-D3(BJ)": 2.82, "rev-vdW-DF2": 2.73, "RPBE": 2.93, "ωB97M-V": 3.07}], "agreement": {"margin": 0.03, "all methods but CCSD(T) on a cluster and RPBE": {"on_each_member's_sign": {"agree": 2, "disagree": 0}, "on_each_pair's_order": {"agree": 1, "disagree": 0}}, "all methods": {"on_each_member's_sign": {"agree": 2, "disagree": 0}, "on_each_pair's_order": {"agree": 1, "disagree": 0}}, "HSE06-D3(BJ) against r²SCAN+rVV10": {"on_each_member's_sign": {"agree": 2, "disagree": 0}, "on_each_pair's_order": {"agree": 1, "disagree": 0}, "mean_difference": -0.045, "mean_absolute_difference_as_percent_of_the_mean_size": 1.7, "mean_absolute_difference_in_changes_between_members_as_percent_of_their_mean_size": 13.9}, "rev-vdW-DF2 against r²SCAN+rVV10": {"on_each_member's_sign": {"agree": 2, "disagree": 0}, "on_each_pair's_order": {"agree": 1, "disagree": 0}, "mean_difference": -0.17, "mean_absolute_difference_as_percent_of_the_mean_size": 6.3, "mean_absolute_difference_in_changes_between_members_as_percent_of_their_mean_size": 5.6}, "ωB97M-V against r²SCAN+rVV10": {"on_each_member's_sign": {"agree": 2, "disagree": 0}, "on_each_pair's_order": {"agree": 1, "disagree": 0}, "mean_difference": 0.205, "mean_absolute_difference_as_percent_of_the_mean_size": 7.6, "mean_absolute_difference_in_changes_between_members_as_percent_of_their_mean_size": 13.9}, "CCSD(T) on a cluster against r²SCAN+rVV10": {"on_each_member's_sign": {"agree": 2, "disagree": 0}, "on_each_pair's_order": {"agree": 1, "disagree": 0}, "mean_difference": 0.25, "mean_absolute_difference_as_percent_of_the_mean_size": 9.2, "mean_absolute_difference_in_changes_between_members_as_percent_of_their_mean_size": 5.6}, "RPBE against r²SCAN+rVV10": {"on_each_member's_sign": {"agree": 2, "disagree": 0}, "on_each_pair's_order": {"agree": 1, "disagree": 0}, "mean_difference": 0.04, "mean_absolute_difference_as_percent_of_the_mean_size": 1.5, "mean_absolute_difference_in_changes_between_members_as_percent_of_their_mean_size": 0.0}}}, {"quantity": "the largest rise on the whole way from the reactants to the products, any desorption included, in eV", "methods_and_checks": ["Plane-wave PAW DFT on slabs in the DFT code, with no zero-point terms. A learned potential proposed the structures, r²SCAN+rVV10 converged them, and any other method is a single point on those. This sort of step hasn't been checked against measurements. Where 17 of our saddles' energies from the gas were set against experiments, mostly for small molecules on silicon and metals, r²SCAN+rVV10 was off by 0.38 eV on average (70% of their mean size), and too low in 16. On the same structures the error was 0.30 eV (55%) in rev-vdW-DF2, 0.28 eV (51%) in RPBE. RPBE has no dispersion term, so can put a state that dispersion binds, as it does a large adsorbed molecule, far too high. The methods' agreement is therefore also counted without it. A value “on a cluster” is a hybrid's on the slab, corrected to the named method on a cluster that is cut from it, and so isn't independent of that hybrid's."], "members": [{"member": "at neighbouring atoms of two dimers in one row (Ge–SiH₂CH₃ and Ge–H)", "note": "Its own record lists a doubt.", "r²SCAN+rVV10": 2.53, "CCSD(T) on a cluster": 2.79, "HSE06-D3(BJ)": 2.51, "rev-vdW-DF2": 2.35, "RPBE": 2.57, "ωB97M-V": 2.76}, {"member": "at neighbouring atoms of two dimers in one row (Si–SiH₂CH₃ and Si–H)", "note": "Its own record lists a doubt.", "r²SCAN+rVV10": 2.89, "CCSD(T) on a cluster": 3.13, "HSE06-D3(BJ)": 2.82, "rev-vdW-DF2": 2.73, "RPBE": 2.93, "ωB97M-V": 3.07}], "agreement": {"margin": 0.03, "all methods but CCSD(T) on a cluster and RPBE": {"on_each_member's_sign": {"agree": 2, "disagree": 0}, "on_each_pair's_order": {"agree": 1, "disagree": 0}}, "all methods": {"on_each_member's_sign": {"agree": 2, "disagree": 0}, "on_each_pair's_order": {"agree": 1, "disagree": 0}}, "HSE06-D3(BJ) against r²SCAN+rVV10": {"on_each_member's_sign": {"agree": 2, "disagree": 0}, "on_each_pair's_order": {"agree": 1, "disagree": 0}, "mean_difference": -0.045, "mean_absolute_difference_as_percent_of_the_mean_size": 1.7, "mean_absolute_difference_in_changes_between_members_as_percent_of_their_mean_size": 13.9}, "rev-vdW-DF2 against r²SCAN+rVV10": {"on_each_member's_sign": {"agree": 2, "disagree": 0}, "on_each_pair's_order": {"agree": 1, "disagree": 0}, "mean_difference": -0.17, "mean_absolute_difference_as_percent_of_the_mean_size": 6.3, "mean_absolute_difference_in_changes_between_members_as_percent_of_their_mean_size": 5.6}, "ωB97M-V against r²SCAN+rVV10": {"on_each_member's_sign": {"agree": 2, "disagree": 0}, "on_each_pair's_order": {"agree": 1, "disagree": 0}, "mean_difference": 0.205, "mean_absolute_difference_as_percent_of_the_mean_size": 7.6, "mean_absolute_difference_in_changes_between_members_as_percent_of_their_mean_size": 13.9}, "CCSD(T) on a cluster against r²SCAN+rVV10": {"on_each_member's_sign": {"agree": 2, "disagree": 0}, "on_each_pair's_order": {"agree": 1, "disagree": 0}, "mean_difference": 0.25, "mean_absolute_difference_as_percent_of_the_mean_size": 9.2, "mean_absolute_difference_in_changes_between_members_as_percent_of_their_mean_size": 5.6}, "RPBE against r²SCAN+rVV10": {"on_each_member's_sign": {"agree": 2, "disagree": 0}, "on_each_pair's_order": {"agree": 1, "disagree": 0}, "mean_difference": 0.04, "mean_absolute_difference_as_percent_of_the_mean_size": 1.5, "mean_absolute_difference_in_changes_between_members_as_percent_of_their_mean_size": 0.0}}}, {"quantity": "the reaction energy, in eV", "methods_and_checks": ["Plane-wave PAW DFT on slabs in the DFT code, with no zero-point terms. A learned potential proposed the structures, r²SCAN+rVV10 converged them, and any other method is a single point on those. This sort of step hasn't been checked against measurements. Where 17 of our saddles' energies from the gas were set against experiments, mostly for small molecules on silicon and metals, r²SCAN+rVV10 was off by 0.38 eV on average (70% of their mean size), and too low in 16. On the same structures the error was 0.30 eV (55%) in rev-vdW-DF2, 0.28 eV (51%) in RPBE. RPBE has no dispersion term, so can put a state that dispersion binds, as it does a large adsorbed molecule, far too high. The methods' agreement is therefore also counted without it. A value “on a cluster” is a hybrid's on the slab, corrected to the named method on a cluster that is cut from it, and so isn't independent of that hybrid's."], "members": [{"member": "at neighbouring atoms of two dimers in one row (Ge–SiH₂CH₃ and Ge–H)", "note": "Its own record lists a doubt.", "r²SCAN+rVV10": 0.83, "HSE06-D3(BJ)": 0.84, "rev-vdW-DF2": 0.7, "RPBE": 0.48, "ωB97M-V": 0.97}, {"member": "at neighbouring atoms of two dimers in one row (Si–SiH₂CH₃ and Si–H)", "note": "Its own record lists a doubt.", "r²SCAN+rVV10": 1.01, "HSE06-D3(BJ)": 1.02, "rev-vdW-DF2": 0.91, "RPBE": 0.67, "ωB97M-V": 1.16}], "agreement": {"margin": 0.03, "all methods but RPBE": {"on_each_member's_sign": {"agree": 2, "disagree": 0}, "on_each_pair's_order": {"agree": 1, "disagree": 0}}, "all methods": {"on_each_member's_sign": {"agree": 2, "disagree": 0}, "on_each_pair's_order": {"agree": 1, "disagree": 0}}, "HSE06-D3(BJ) against r²SCAN+rVV10": {"on_each_member's_sign": {"agree": 2, "disagree": 0}, "on_each_pair's_order": {"agree": 1, "disagree": 0}, "mean_difference": 0.01, "mean_absolute_difference_as_percent_of_the_mean_size": 1.1, "mean_absolute_difference_in_changes_between_members_as_percent_of_their_mean_size": 0.0}, "rev-vdW-DF2 against r²SCAN+rVV10": {"on_each_member's_sign": {"agree": 2, "disagree": 0}, "on_each_pair's_order": {"agree": 1, "disagree": 0}, "mean_difference": -0.115, "mean_absolute_difference_as_percent_of_the_mean_size": 12.5, "mean_absolute_difference_in_changes_between_members_as_percent_of_their_mean_size": 16.7}, "ωB97M-V against r²SCAN+rVV10": {"on_each_member's_sign": {"agree": 2, "disagree": 0}, "on_each_pair's_order": {"agree": 1, "disagree": 0}, "mean_difference": 0.145, "mean_absolute_difference_as_percent_of_the_mean_size": 15.8, "mean_absolute_difference_in_changes_between_members_as_percent_of_their_mean_size": 5.6}, "RPBE against r²SCAN+rVV10": {"on_each_member's_sign": {"agree": 2, "disagree": 0}, "on_each_pair's_order": {"agree": 1, "disagree": 0}, "mean_difference": -0.345, "mean_absolute_difference_as_percent_of_the_mean_size": 37.5, "mean_absolute_difference_in_changes_between_members_as_percent_of_their_mean_size": 5.6}}}]}